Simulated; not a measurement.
{"material": "amorphous Al₄₇Hf₃₉Si₁₄ oxide", "nominal_atomic_percent": {"Al": 17.0, "Hf": 14.1, "O": 63.83, "Si": 5.06}, "how_its_cells_were_made": "The learned potential PET-MAD-S 1.6 cooled 6 melts of about 100 atoms (starting temperature 3900 to 4500 K) at 86 to 98 K/ps, with its pressure corrected to DFT's, to 45% of their starting temperature, and then to 300 K in a few ps. VASP, in r²SCAN+rVV10 without spin, then relaxed each glass's atoms and volume at 0 K. Springs kept the hot anions from pairing. So fast a quench leaves more disorder than a real glass has, and the composition may really crystallise or unmix.", "cell": "Number 5 of 6. One cell's values scatter about the glass's.", "atoms_in_the_cell": {"Al": 16, "Hf": 14, "O": 62, "Si": 5}, "structure": {"method": "A learned potential's quench, last relaxed in r²SCAN+rVV10 by our DFT code.", "cubic_cell_side_angstrom": 10.549, "positions_angstrom": {"Al": [[9.22, 5.47, 5.26], [1.89, 4.61, 2.34], [0.5, 10.39, 0.12], [10.19, 2.32, 5.51], [3.65, 1.13, 9.37], [5.03, 3.98, 8.33], [7.99, 4.27, 7.73], [7.26, 9.98, 2.51], [6.55, 1.48, 7.73], [2.74, 8.42, 8.8], [9.39, 1.49, 8.6], [3.96, 6.56, 0.8], [10.01, 8.65, 8.7], [8.46, 7.71, 3.21], [2.34, 2.44, 4.18], [7.85, 7.43, 6.62]], "Hf": [[1.73, 8.03, 2.01], [7.48, 3.46, 0.2], [5.0, 0.97, 4.4], [7.12, 6.97, 9.87], [10.05, 6.23, 0.45], [5.28, 9.13, 7.02], [7.97, 10.51, 5.65], [4.95, 8.28, 3.77], [0.95, 3.53, 8.64], [3.46, 0.54, 1.54], [0.34, 8.32, 5.83], [6.69, 0.01, 10.29], [2.16, 0.74, 6.87], [0.16, 10.32, 3.38]], "O": [[10.47, 0.81, 1.57], [5.96, 2.72, 4.32], [9.1, 6.6, 2.11], [0.41, 8.65, 0.67], [8.54, 2.02, 4.96], [9.85, 10.06, 5.19], [8.45, 5.73, 6.92], [7.18, 8.75, 0.24], [1.11, 3.15, 1.83], [2.68, 6.19, 5.62], [10.42, 4.05, 5.32], [8.29, 5.3, 10.53], [8.94, 9.43, 2.82], [0.65, 8.32, 3.72], [9.91, 10.33, 9.29], [7.67, 1.8, 9.5], [6.63, 7.49, 7.99], [3.95, 4.47, 9.63], [5.05, 2.18, 8.5], [0.78, 1.59, 4.32], [9.26, 8.47, 7.12], [1.15, 6.11, 1.91], [1.68, 4.33, 7.01], [5.57, 6.45, 0.33], [6.25, 10.24, 8.36], [3.69, 7.43, 2.42], [6.87, 0.2, 4.01], [4.39, 9.6, 5.19], [8.28, 0.9, 7.35], [6.76, 8.23, 2.97], [2.07, 4.23, 4.12], [9.42, 3.38, 8.24], [4.74, 0.19, 10.53], [4.84, 10.13, 2.69], [2.92, 7.67, 10.44], [0.28, 1.63, 7.06], [3.84, 7.58, 7.61], [7.9, 4.55, 4.55], [3.22, 1.77, 5.57], [9.23, 7.41, 9.6], [7.25, 0.78, 1.44], [1.1, 8.33, 8.14], [1.74, 9.66, 5.87], [3.53, 1.88, 3.06], [6.95, 8.82, 5.9], [0.32, 6.28, 5.52], [8.66, 7.19, 4.89], [5.08, 7.09, 5.42], [3.43, 2.3, 0.38], [2.21, 0.09, 10.45], [0.68, 4.9, 10.0], [5.9, 0.72, 6.25], [3.44, 10.12, 8.14], [9.05, 3.11, 1.37], [4.65, 5.0, 7.0], [7.03, 3.16, 6.71], [6.69, 4.4, 8.93], [3.46, 4.85, 1.5], [2.04, 10.02, 2.54], [2.38, 2.02, 8.48], [5.7, 3.48, 0.97], [0.08, 2.07, 10.03]], "Si": [[1.42, 5.04, 5.57], [10.44, 2.4, 1.09], [4.05, 6.36, 6.45], [7.3, 3.16, 5.04], [4.17, 3.73, 0.49]]}}, "density": {"method": "The volume that VASP's r²SCAN+rVV10 gave after the learned potential's quench.", "known_error": "It was 4% from the measured density (root mean square) in 45 oxide glasses and dense films.", "g_per_cm3": 5.75}, "thermal_conductivity": {"method": "Calculated by the harmonic theory of Allen and Feldman, in r²SCAN+rVV10 without spin, by our plane-wave PAW DFT code. That relaxed the cell's atoms again at its volume, to 0.003 eV/Å, and found its force constants by perturbation theory, at 500 eV and Γ. They were interpolated to 4×4×4 wavevectors, with the long-ranged forces of the Born charges. A mode's diffusivity sums its couplings to the others by the heat flux, and we gave that sum's delta function a Gaussian's standard deviation of 1.4 meV, which is four spacings of the lower half of the modes. The modes have Bose–Einstein statistics, and the structure is frozen at every temperature. Anharmonicity, the long free paths of sound waves, any electrons' heat and a film's interfaces are left out.", "known_error": "It usually reads low, and it failed its check on films. For about 55 bulk oxide glasses at room temperature, it gave a median 0.8 of the measured value, and 0.65 to 1.1 for eight in ten. About a quarter of those were measured as diffusivities, which we multiplied by our own heat capacities. For 19 oxide and nitride films the median was 0.8 too, but that range was 0.5 to 1.6, and it predicted the changes between one laboratory's films no better than assuming none. In–Zn and In–Ga–Zn oxides read 0.45 to 0.75, and no oxide of Hf or Zr could be checked. Other temperatures are nearly unchecked, and the cold values can be much lower still, as Si₃N₄'s was at 100 K.", "at_300_k_w_per_m_k": 0.829, "along_x_y_and_z_at_300_k_w_per_m_k": [0.874, 0.837, 0.777], "by_temperature_w_per_m_k": {"100 K": 0.369, "150 K": 0.533, "200 K": 0.66, "250 K": 0.757, "300 K": 0.829, "400 K": 0.924, "500 K": 0.98, "600 K": 1.01}}, "dielectric_response": {"method": "Perturbation theory in r²SCAN+rVV10 by our DFT code, on a shifted 2×2×2 mesh, with the ions' part from the harmonic modes at Γ. One soft mode can dominate that part in a cell.", "known_error": "These weren't themselves checked against measurements. In 356 oxide cells both constants were a median 2% above those of a method in VASP, whose static constant erred by about 25% against measured oxides. That one was 1.6 to 1.8 times too high for five of nine films with much La or Zr, and only 0.4 to 0.6 of the four highest measured constants, those of Nb₂O₅, SrTa₂O₆, LaLuO₃ and a bismuth borate.", "electronic_dielectric_constant": 3.3, "static_dielectric_constant": 12.8, "mean_born_charges_e": {"Al": 2.9, "Hf": 4.6, "O": -2.07, "Si": 3.5}}, "run_times": ["r²SCAN+rVV10 relaxation, perturbation theory with a field and Allen–Feldman sums in our DFT code (97 atoms): 504 s on 16 vCPUs (AMD EPYC)."]}